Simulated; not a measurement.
{"formula": "Mg13In3", "space_group": "Amm2", "property": "electric field gradients and quadrupole couplings", "method": {"name": "r²SCAN", "program": "dft", "known_error": "In our tests on 74 crystals, 83 quadrupole couplings of various elements lay typically 10% from the measured ones, and within 25% four times in five, though small ones can be far off."}, "notes": ["The gradients are for atoms at rest. Vzz is the tensor's principal value of largest size. A coupling is the size of eQVzz/h, for the isotope's tabulated quadrupole moment Q (Stone, IAEA, INDC(NDS)-0833, 2021). A site's number counts its element's sites in the structure's order.", "Spin–orbit coupling is left out, which can move the gradients at and beside In. In our tests it moved some heavy elements' by next to nothing, and Bi's in Bi₂Se₃ by over half."], "caution": "Some of these results are doubtful; see the notes after them.", "structure": {"cell": {"a": 6.431, "b": 10.289, "c": 10.972}, "sites": [["Mg", "2a", 0, 0, 0.0001], ["Mg", "2a", 0, 0, 0.4984], ["Mg", "2b", 0.5, 0, 0], ["Mg", "4c", 0.2469, 0, 0.2475], ["Mg", "4d", 0, 0.2508, 0.3294], ["Mg", "4e", 0.5, 0.251, 0.3302], ["Mg", "8f", 0.2511, 0.2507, 0.0805], ["In", "2b", 0.5, 0, 0.4892], ["In", "4c", 0.2492, 0, 0.7511]], "relaxed_in": "r²SCAN", "starting_structure": "a calculated one from the Alexandria database"}, "values": {"sites": {"Mg1": {"Vzz_1e21_V_per_m2": -0.18, "asymmetry": 0.04, "isotope": "25Mg", "quadrupole_coupling_size_MHz": 0.861, "highest_NQR_line_MHz": 0.258}, "Mg2": {"Vzz_1e21_V_per_m2": 0.3, "asymmetry": 0.56, "isotope": "25Mg", "quadrupole_coupling_size_MHz": 1.44, "highest_NQR_line_MHz": 0.411}, "Mg3": {"Vzz_1e21_V_per_m2": 0.36, "asymmetry": 0.32, "isotope": "25Mg", "quadrupole_coupling_size_MHz": 1.73, "highest_NQR_line_MHz": 0.509}, "Mg4": {"Vzz_1e21_V_per_m2": null}, "Mg5": {"Vzz_1e21_V_per_m2": -0.2, "asymmetry": 0.54, "isotope": "25Mg", "quadrupole_coupling_size_MHz": 0.945, "highest_NQR_line_MHz": 0.27}, "Mg6": {"Vzz_1e21_V_per_m2": 0.3, "asymmetry": 0.82, "isotope": "25Mg", "quadrupole_coupling_size_MHz": 1.42, "highest_NQR_line_MHz": 0.388}, "Mg7": {"Vzz_1e21_V_per_m2": 0.24, "asymmetry": 0.38, "isotope": "25Mg", "quadrupole_coupling_size_MHz": 1.14, "highest_NQR_line_MHz": 0.332}, "In1": {"Vzz_1e21_V_per_m2": -1.92, "asymmetry": 0.76, "Vzz_axis": "along b", "isotope": "115In", "quadrupole_coupling_size_MHz": 35.9, "highest_NQR_line_MHz": 5.7}, "In2": {"Vzz_1e21_V_per_m2": 3.72, "asymmetry": 0.88, "Vzz_axis": "at 55° to its shortest bond (to Mg)", "isotope": "115In", "quadrupole_coupling_size_MHz": 69.4, "highest_NQR_line_MHz": 10.8}}}, "ground_state": {"method": "r²SCAN", "program": "dft", "energy_above_hull_meV_per_atom": 37, "magnetic_order": "none"}, "notes_on_the_results": {"notes": ["In 10²¹ V/m², Vzz comes out as +0.13 (asymmetry 0.28) at Mg4. That isn't given as a value, since it changes much with the k-points.", "At In1, a coarser mesh of k-points changes the gradient by 20%.", "At In2, a coarser mesh of k-points changes the gradient by 9%.", "By Löwdin's projections, In1's p orbital along the axis of Vzz holds 1.21 electrons, and the two across it 1.05 each on average; In2's p orbital along the axis of Vzz holds 0.82 electrons, and the two across it 1.16 each on average. These counts move charge from anions to cations, so they compare only between sites with like neighbours, and to about 0.03 electron. In our tests such counts followed large changes of a gradient, but not always those of about 10%.", "At Mg1, Mg2, Mg3, Mg5, Mg6 and Mg7, a coarser mesh of k-points may change the gradient by up to a quarter, or by 0.04 × 10²¹ V/m² where it is small.", "Where the asymmetry is near 1, Vzz's sign and axis say little."]}, "run_times": {"this_property": ["r²SCAN single point with electric field gradients, 2 runs (16 atoms): 15 s (250 k-points) and 24 s (600 k-points) on 16 vCPUs (AMD EPYC).", "r²SCAN single point (16 atoms, 250 k-points): 23 s on 16 vCPUs (AMD EPYC).", "Together these used 17 vCPU-minutes."]}}